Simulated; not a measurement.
{"formula": "MnTa3(PO4)6", "space_group": "P1", "property": "effective masses", "method": {"name": "r²SCAN+U without spin–orbit coupling or phonons, as the bare bands' conductivity masses, averaged over each edge's carriers at 300 K", "program": "The DFT code and BoltzTraP2 26.3.1"}, "notes": ["A carrier's mass is the harmonic mean over directions.", "The distance to the next band is the least at one k-point, among the states within 0.1 eV of the edge.", "A density-of-states mass is that of one band with both spins which would hold as many carriers.", "The moments are held in their order, which a real crystal may have lost at 300 K. Another order, even of nearly the same energy, can halve or double a heavy mass.", "Values are capped at 50 mₑ. A heavier mass is only rough, and the interpolation's noise can make it far too light.", "These masses can depend strongly on the U, and with the same U two codes differed by a quarter in one of our tests. Real carriers in such a crystal may hop as small polarons, which are left out.", "Coordinates of k are in the reciprocal axes of the conventional cell.", "The remaining notes are on the crystal's structure and ground state.", "In our tests on oxides, the gap in r²SCAN with a U missed measured ones by 0.5 eV on average, and was about as often too wide as too narrow.", "r²SCAN+U can choose the wrong magnetic order, or give one to a crystal that really has none.", "With a U, an order of the d orbitals can distort a crystal far more than it really does."], "caution": "Some of these results are doubtful; see the notes after them.", "values": {"electron_mass_mₑ": 7.0, "electron_masses_by_direction_mₑ": {"along [011]": 3.1, "at 11° from [01−1]": 18, "at 11° from the normal to the bc plane": 21}, "electron_density_of_states_mass_mₑ": 5.0, "effective_density_of_conduction_states_at_300_K_per_cm3": 2.8e+20, "conduction_bottom_at": "Γ", "distance_to_the_next_conduction_band_of_its_spin_eV": 1.66, "distance_to_the_conduction_bottom_of_the_other_spin_eV": 1.74, "hole_mass_mₑ": 7.8, "hole_masses_by_direction_mₑ": {"at 13° from [101]": 4.8, "at 13° from [110]": 5.6, "at 3° from [011]": "over 50"}, "hole_density_of_states_mass_mₑ": 7.3, "effective_density_of_valence_states_at_300_K_per_cm3": 5e+20, "valence_top_at": "zone-boundary point k = (0, 0, 0.5)", "distance_to_the_next_valence_band_of_its_spin_eV": 1.03, "distance_to_the_valence_top_of_the_other_spin_eV": 1.08}, "structure": {"cell": {"a": 8.564, "b": 8.609, "c": 8.881, "alpha": 90.75, "beta": 118.04, "gamma": 119.62}, "sites": [["Mn", "1a", 0, 0, 0], ["Ta", "1a", 0.4223, 0.7106, 0.1376], ["Ta", "1a", 0.4279, 0.2131, 0.6456], ["Ta", "1a", 0.994, 0.4969, 0.4938], ["P", "1a", 0.2038, 0.8223, 0.3146], ["P", "1a", 0.2055, 0.8906, 0.823], ["P", "1a", 0.4881, 0.3808, 0.311], ["P", "1a", 0.4964, 0.6107, 0.8161], ["P", "1a", 0.9292, 0.3204, 0.8211], ["P", "1a", 0.93, 0.1045, 0.308], ["O", "1a", 0.0434, 0.8916, 0.8474], ["O", "1a", 0.0459, 0.8399, 0.1591], ["O", "1a", 0.082, 0.6379, 0.3487], ["O", "1a", 0.0854, 0.7288, 0.6521], ["O", "1a", 0.1132, 0.505, 0.9817], ["O", "1a", 0.1255, 0.1358, 0.4805], ["O", "1a", 0.2848, 0.5585, 0.6462], ["O", "1a", 0.3195, 0.2066, 0.1519], ["O", "1a", 0.3431, 0.074, 0.7952], ["O", "1a", 0.3449, 0.9855, 0.4909], ["O", "1a", 0.3618, 0.8647, 0.9824], ["O", "1a", 0.3634, 0.8122, 0.2854], ["O", "1a", 0.4683, 0.5495, 0.2817], ["O", "1a", 0.4676, 0.6095, 0.9753], ["O", "1a", 0.4936, 0.3529, 0.4842], ["O", "1a", 0.5118, 0.442, 0.7907], ["O", "1a", 0.6803, 0.7925, 0.8424], ["O", "1a", 0.7101, 0.4461, 0.3486], ["O", "1a", 0.7178, 0.2771, 0.7951], ["O", "1a", 0.7289, 0.9186, 0.2735], ["O", "1a", 0.9054, 0.2644, 0.3435], ["O", "1a", 0.919, 0.3635, 0.6497], ["O", "1a", 0.9517, 0.1085, 0.1485], ["O", "1a", 0.9535, 0.1617, 0.8423]], "relaxed_in": "r²SCAN+U (U = 1.7 eV on Mn)", "starting_structure": "a guess, made by putting other elements into another crystal's structure, and relaxing or resizing it with learned potentials"}, "ground_state": {"method": "r²SCAN+U", "program": "dft", "energy_above_hull_meV_per_atom": 0, "magnetic_order": "ferromagnetic", "kind_of_order_is_decided_in_this_method": false}, "notes_on_the_results": {"notes": ["Holes, whose edge lies at the zone-boundary point k = (0, 0, 0.5): 4.84 mₑ at 13° from [101], 5.59 at 13° from [110] and 2500 at 3° from [011], with a harmonic mean of 7.77. Their density-of-states mass, that of one band with both spins which would hold as many carriers as all their valleys do, is 7.31 mₑ. At the edge's own wavevector, the next band of its spin lies 1.18 eV lower. Among the states within 0.1 eV of the edge, that vertical distance falls to about 1.03 eV. The other spin's edge lies about 1.08 eV lower.", "The gap of these bands, 1.40 eV, is well under HSE06's, 3.04, but HSE06 can overstate the gaps of such compounds, so either may be the nearer.", "The remaining notes are on the crystal's structure and ground state.", "The crystal's relaxation began in space group R3 with 34 atoms in the primitive cell, and didn't keep that symmetry.", "The magnetic order is undecided, since the lowest states are too close to rank with confidence. The spins lie 8.6 Å or more apart and hardly couple, so they would be paramagnetic at all but the lowest temperatures.", "The gap depends on the order: in r²SCAN+U and on the same k-points, another state, with opposed spins and no net moment, has a gap that is 0.08 eV wider."], "on_the_method": {"known_error": "We have no test on magnets or on bands as narrow as its electrons' and holes', whose masses depend strongly on the functional and the U, and whose real carriers often hop as small polarons."}}, "run_times": {"this_property": ["r²SCAN+U single point with band energies, 5 runs (34 atoms, 120 k-points, spin-polarised): from 1.7 min (bands at 7 k-points) to 5.2 min (bands at 320 k-points) on 16 vCPUs (AMD EPYC), summing to 18 min.", "BoltzTraP2, band interpolation and Boltzmann transport (34 atoms, 2 bands, 332 irreducible k-points): 4 s on 4 vCPUs (AMD EPYC).", "Together these used 4.7 vCPU-hours."]}}